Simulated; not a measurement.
{"formula": "AuSn4As2", "space_group": "P-1", "property": "Bader charges", "method": {"name": "r²SCAN+rVV10, with Bader's analysis of the density", "program": "our DFT code", "known_error": "In our tests on over 100 crystals, our DFT code's and VASP's mean charges of an element differed by 0.01 e in the median, and by about 0.3 e at most, in perchlorates, where our DFT code's match a calculation with all the electrons."}, "notes": ["A Bader charge is not an oxidation state: in a salt it's usually smaller, and in an alloy it also counts how the atoms share the space.", "Our own script averages the atoms' charges, and gives any maximum of the density on a bond between two like atoms of a non-metal or metalloid to those atoms.", "Electrons between the atoms, as in an electride, count as an atom's unless the density has a maximum there.", "The values leave out spin–orbit coupling."], "values": {"mean_charges_e": {"Au": -0.86, "Sn": 0.57, "As": -0.7}, "mean_basin_volumes_Å3": {"Au": 26.2, "Sn": 24.6, "As": 26.1}}, "structure": {"cell": {"a": 4.255, "b": 6.599, "c": 6.951, "alpha": 102.98, "beta": 99.07, "gamma": 106.59}, "sites": [["Au", "1a", 0, 0, 0], ["Sn", "2i", 0.1568, 0.2034, 0.4165], ["Sn", "2i", 0.3805, 0.7058, 0.9971], ["As", "2i", 0.1916, 0.6072, 0.3331]], "relaxed_in": "r²SCAN+rVV10", "starting_structure": "a calculated one from the Alexandria database"}, "ground_state": {"method": "r²SCAN+rVV10", "program": "our DFT code", "energy_above_hull_meV_per_atom": 102, "magnetic_order": "none"}, "run_times": {"this_property": ["Our DFT code, r²SCAN+rVV10 single point with Bader charges (7 atoms, 576 k-points): 24 s on 16 vCPUs (AMD EPYC)."]}}